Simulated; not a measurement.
{"material": "V₃Pd on Ge(001)", "family": "metallic compounds on silicon and germanium", "design": {"semiconductor": "Ge", "face": "(001)", "contact": "V3Pd"}, "name": "V₃Pd on Ge(001)", "semiconductor": "Ge", "semiconductor_face": "(001)", "contact": "V3Pd", "contact_structure": "relaxed from COD 1523039", "contact_space_group": "Pm-3n", "spin": "none, so any magnetic order is left out", "terminating_element": null, "segregated_element": null, "method": "Periodic cells of alternating semiconductor and contact, each with two interfaces and its own orientation of the contact, which takes the strain. The learned potential PET-MAD chose each cell's endings and arrangement. Our DFT code then relaxed all but the semiconductor's middle in r²SCAN (PAW, 480 eV). A barrier joins r²SCAN's Fermi level to the bulk's HSE06 band edges through the electrostatic potential in that middle, with spin–orbit coupling in the valence edge. It and the interface energy are means of the cell's two interfaces. The interface energy is against the bulk semiconductor and the strained contact, whose strain energy is the learned potential's, at the chemical potentials given, which are in the middle of any range that is left free, and against the pure element for any added atoms. That with no reservoir has each cell at the potentials that favour it least, of those that the two crystals allow. A relaxation has settled once its forces are under 0.12 eV/Å and the next step promises under 0.03 eV, or once they are under 0.35 eV/Å and two steps have gained under 0.03 eV.", "check_against_measurements": {"summary": "This method failed its comparison with measurements on such contacts. Against published barriers of 12 compound contacts on Si and Ge, half of them sputtered nitrides and most with one reading, it was 0.30 eV off (root mean square). The difference between two contacts was 0.36 eV off, which is worse than the 0.26 eV of predicting none, and had the right sign in only 7 of 18 pairs that differ by 0.2 eV or more. Three of the nitrides, including the worst miss, had an amorphous layer at the interface, which the calculation lacks, but it fails without them too. SiGe and interface energies are unchecked. So these values are this method's, and aren't known to be a real contact's.", "properties": {}}, "known_limit": "In the comparison with measurements, six of the seven contacts on Ge whose electron barriers were calculated under 0.35 eV measure 0.49 to 0.60 eV. So a low calculated electron barrier on Ge, or a high one for holes, is probably not a real contact's.", "notes": ["with one cell, the barrier is that of the arrangement found, and another search could give a different one", "every interface is clean and at 0 K; the search lets the outer 3 to 4 Å of each crystal mix, which for a reactive metal can take up most or all of the contact, as that may be only 11 Å thick", "the search is short and can miss the lowest arrangement, and the barriers have no image lowering or band bending", "the k-mesh is shifted to leave out the zone's centre, so states at a band's very edge aren't sampled; a negative barrier means that the Fermi level lies in the band, and its size is rough", "VASP supplied the band edges' small steps from the k-mesh to the true extrema, and the spin–orbit shift"], "caution": "Some of these results are doubtful; see the notes after them.", "electron_barrier_eV": 0.56, "hole_barrier_eV": 0.1, "hse06_band_gap_eV": 0.65, "interface_energy_J_per_m2": 0.59, "interface_energy_with_no_reservoir_J_per_m2": 0.7, "values_are": "means over the cells", "cells_without_a_result": 0, "barrier_standard_error_eV": 0.14, "barrier_standard_error_is": "from the 0.14 eV by which such a contact's cells usually scatter", "chemical_potentials_against_the_elements_eV": {"Ge": 0.0, "V": -0.09, "Pd": -0.28}, "cells": [{"contact_face": "(110)", "contact_strains_percent": [2.8, -3.1], "area_angstrom2": 96.6, "formula": "Ge87Pd20V74", "electron_barrier_eV": 0.56, "hole_barrier_eV": 0.1, "interface_energy_J_per_m2": 0.59, "rough_electron_barriers_at_the_semiconductors_upper_and_lower_faces_from_the_field_in_its_middle_eV": [0.68, 0.43], "depth_of_the_deepest_atom_whose_bonding_differs_from_the_bulks_angstrom": 4.3, "k_mesh": [4, 2, 1], "largest_force_eV_per_angstrom": 0.116, "relaxation_settled": true, "thickest_mixed_layer_angstrom": 1.1, "contact_atoms": 94, "contact_atoms_over_3.6_angstrom_from_the_semiconductors": 54, "structure_from_the_learned_potential": {"lattice_angstrom": [[8.027, 0.0, 0.0], [0.0, 12.04, 0.0], [1.176, -0.661, 33.298]], "species": ["Pd", "Pd", "Pd", "Pd", "Pd", "Pd", "V", "V", "V", "V", "V", "V", "V", "V", "V", "V", "V", "V", "V", "V", "V", "V", "V", "V", "Ge", "Ge", "Ge", "Ge", "Ge", "Ge", "V", "Pd", "Ge", "Ge", "Ge", "Ge", "Ge", "Ge", "Ge", "Ge", "Ge", "Ge", "Ge", "Ge", "Ge", "Ge", "Ge", "Ge", "Ge", "Ge", "Ge", "Ge", "Ge", "Ge", "Ge", "Ge", "Ge", "Ge", "Ge", "Ge", "Ge", "Ge", "Ge", "Ge", "Ge", "Ge", "Ge", "Ge", "Ge", "Ge", "Ge", "Ge", "Ge", "Ge", "Ge", "Ge", "Ge", "Ge", "Ge", "Ge", "Ge", "Ge", "Ge", "Ge", "Ge", "Ge", "Ge", "Ge", "Ge", "Ge", "Ge", "Ge", "Ge", "Ge", "Ge", "Ge", "Ge", "Ge", "Ge", "Ge", "Ge", "Ge", "Ge", "Ge", "Ge", "Ge", "Ge", "Pd", "V", "Ge", "Ge", "Ge", "Ge", "Ge", "Ge", "V", "V", "V", "V", "V", "V", "V", "V", "V", "V", "V", "V", "V", "V", "V", "V", "V", "V", "Pd", "Pd", "Pd", "Pd", "Pd", "Pd", "V", "V", "V", "V", "V", "V", "V", "V", "V", "V", "V", "V", "V", "V", "V", "V", "V", "V", "Pd", "Pd", "Pd", "Pd", "Pd", "Pd", "V", "V", "V", "V", "V", "V", "V", "V", "V", "V", "V", "V", "V", "V", "V", "V", "V", "V"], "cartesian_positions_angstrom": [[7.056, 3.97, -13.649], [5.68, 11.98, -13.685], [3.005, 3.996, -13.63], [1.637, 11.942, -13.683], [8.324, 7.954, -13.573], [4.369, 7.966, -13.559], [5.036, 2.461, -12.912], [7.672, 1.427, -12.892], [2.29, 9.463, -12.78], [5.008, 5.459, -12.678], [7.691, 10.477, -12.758], [2.372, 6.454, -12.665], [2.307, 1.953, -12.163], [3.655, 11.969, -12.044], [7.687, 5.947, -11.935], [5.054, 10.004, -11.966], [1.002, 3.929, -11.872], [6.352, 7.99, -11.689], [6.234, 0.341, -11.076], [6.372, 3.564, -11.1], [3.725, 7.413, -11.042], [0.982, 8.463, -11.038], [3.568, 4.43, -10.994], [1.177, 11.576, -10.987], [4.478, 2.059, -10.529], [8.081, 1.899, -10.478], [3.036, 9.851, -10.429], [1.622, 6.007, -10.262], [5.692, 5.904, -10.256], [7.138, 10.064, -10.316], [3.986, 11.893, -9.598], [2.242, 2.084, -9.595], [6.028, 8.103, -8.886], [1.955, 8.045, -8.674], [6.264, -0.239, -8.588], [6.062, 3.962, -8.636], [2.039, 4.205, -8.513], [1.817, 12.009, -8.424], [7.955, 7.97, -7.207], [4.033, 8.049, -7.268], [8.027, 4.095, -7.126], [4.092, 4.072, -7.133], [4.038, 11.993, -7.09], [-0.037, 12.014, -6.915], [4.02, 2.026, -5.711], [4.036, 6.077, -5.719], [4.013, 9.987, -5.695], [-0.005, 2.078, -5.672], [-0.007, 6.046, -5.667], [-0.009, 9.937, -5.666], [6.02, 10.033, -4.257], [6.02, 2.007, -4.257], [6.02, 6.02, -4.257], [2.007, 10.033, -4.257], [2.007, 2.007, -4.257], [2.007, 6.02, -4.257], [6.02, 12.04, -2.838], [6.02, 4.013, -2.838], [6.02, 8.027, -2.838], [2.007, 12.04, -2.838], [2.007, 4.013, -2.838], [2.007, 8.027, -2.838], [0.0, 8.027, -1.419], [0.0, 0.0, -1.419], [0.0, 4.013, -1.419], [4.013, 8.027, -1.419], [4.013, 0.0, -1.419], [4.013, 4.013, -1.419], [0.0, 10.033, 0.0], [0.0, 2.007, 0.0], [0.0, 6.02, 0.0], [4.013, 10.033, 0.0], [4.013, 2.007, 0.0], [4.013, 6.02, 0.0], [2.007, 6.02, 1.419], [2.007, 10.033, 1.419], [2.007, 2.007, 1.419], [6.02, 6.02, 1.419], [6.02, 10.033, 1.419], [6.02, 2.007, 1.419], [2.007, 8.027, 2.838], [2.007, 12.04, 2.838], [2.007, 4.013, 2.838], [6.02, 8.027, 2.838], [6.02, 12.04, 2.838], [6.02, 4.013, 2.838], [4.013, 4.013, 4.257], [4.013, 8.027, 4.257], [4.013, 0.0, 4.257], [8.027, 4.013, 4.257], [8.027, 8.027, 4.257], [8.027, 0.0, 4.257], [4.035, 6.048, 5.69], [4.195, 10.065, 5.706], [4.122, 1.948, 5.68], [7.818, 6.05, 5.724], [7.941, 10.034, 5.696], [8.058, 1.987, 5.715], [2.064, 9.525, 6.765], [6.061, 1.227, 7.045], [2.083, 13.835, 7.086], [1.929, 6.208, 6.901], [1.698, 4.005, 8.009], [5.883, 6.369, 7.407], [6.098, 10.675, 7.331], [5.164, 4.006, 8.552], [1.999, 10.721, 8.848], [2.384, 7.86, 8.642], [7.469, 2.754, 8.755], [1.534, 13.33, 9.57], [5.488, 13.242, 9.576], [0.094, 9.152, 9.625], [7.043, 5.284, 9.67], [4.214, 9.307, 9.636], [2.796, 5.481, 9.781], [3.531, 2.939, 10.226], [3.589, 11.798, 10.385], [6.128, 7.65, 10.092], [6.206, 10.758, 10.096], [0.881, 3.75, 10.397], [0.781, 6.866, 10.506], [6.179, 3.258, 11.018], [0.801, 11.264, 11.114], [7.541, 13.307, 11.114], [2.164, 9.285, 11.26], [4.878, 5.295, 11.202], [3.547, 7.358, 11.265], [2.206, 1.776, 11.986], [4.869, 12.846, 12.034], [7.48, 8.779, 12.024], [-0.515, 5.766, 12.105], [4.907, 9.817, 12.0], [2.188, 4.822, 12.145], [2.841, 11.314, 12.866], [4.214, 3.297, 12.85], [0.15, 3.252, 12.878], [6.864, 11.317, 12.81], [5.532, 7.302, 12.863], [1.51, 7.304, 12.962], [0.846, 12.819, 13.688], [3.519, 8.835, 13.745], [6.196, 4.794, 13.728], [0.832, 9.803, 13.729], [3.535, 5.793, 13.767], [6.194, 1.758, 13.697], [6.193, 9.31, 14.546], [0.837, 5.273, 14.59], [3.519, 13.325, 14.539], [-0.505, 7.297, 14.614], [2.189, 3.28, 14.575], [4.852, 11.309, 14.574], [-0.505, 11.802, 15.38], [2.179, 7.793, 15.474], [4.853, 3.775, 15.431], [2.172, 10.815, 15.42], [4.864, 6.821, 15.423], [-0.491, 2.81, 15.442], [0.156, 9.302, 16.275], [2.857, 5.303, 16.293], [5.522, 13.33, 16.249], [4.186, 9.301, 16.284], [6.855, 5.301, 16.295], [1.514, 13.319, 16.242], [6.187, 10.828, 17.088], [0.838, 6.811, 17.143], [3.52, 2.812, 17.112], [6.195, 7.795, 17.156], [0.841, 3.783, 17.109], [3.513, 11.795, 17.1], [3.521, 7.29, 18.004], [6.193, 3.311, 17.965], [0.828, 11.302, 17.917], [4.864, 5.322, 18.01], [-0.491, 13.329, 17.941], [2.159, 9.279, 17.983], [4.853, 9.775, 18.812], [-0.508, 5.795, 18.874], [2.173, 1.782, 18.784], [-0.494, 8.808, 18.864], [2.186, 4.831, 18.852], [4.843, 12.844, 18.768]]}, "structure_relaxed_in_r2scan": {"lattice_angstrom": [[8.027, 0.0, 0.0], [0.0, 12.04, 0.0], [1.176, -0.66, 33.278]], "species": ["Pd", "Pd", "Pd", "Pd", "Pd", "Pd", "V", "V", "V", "V", "V", "V", "V", "V", "V", "V", "V", "V", "V", "V", "V", "V", "V", "V", "Ge", "Ge", "Ge", "Ge", "Ge", "Ge", "V", "Pd", "Ge", "Ge", "Ge", "Ge", "Ge", "Ge", "Ge", "Ge", "Ge", "Ge", "Ge", "Ge", "Ge", "Ge", "Ge", "Ge", "Ge", "Ge", "Ge", "Ge", "Ge", "Ge", "Ge", "Ge", "Ge", "Ge", "Ge", "Ge", "Ge", "Ge", "Ge", "Ge", "Ge", "Ge", "Ge", "Ge", "Ge", "Ge", "Ge", "Ge", "Ge", "Ge", "Ge", "Ge", "Ge", "Ge", "Ge", "Ge", "Ge", "Ge", "Ge", "Ge", "Ge", "Ge", "Ge", "Ge", "Ge", "Ge", "Ge", "Ge", "Ge", "Ge", "Ge", "Ge", "Ge", "Ge", "Ge", "Ge", "Ge", "Ge", "Ge", "Ge", "Ge", "Ge", "Ge", "Pd", "V", "Ge", "Ge", "Ge", "Ge", "Ge", "Ge", "V", "V", "V", "V", "V", "V", "V", "V", "V", "V", "V", "V", "V", "V", "V", "V", "V", "V", "Pd", "Pd", "Pd", "Pd", "Pd", "Pd", "V", "V", "V", "V", "V", "V", "V", "V", "V", "V", "V", "V", "V", "V", "V", "V", "V", "V", "Pd", "Pd", "Pd", "Pd", "Pd", "Pd", "V", "V", "V", "V", "V", "V", "V", "V", "V", "V", "V", "V", "V", "V", "V", "V", "V", "V"], "cartesian_positions_angstrom": [[7.052, 3.95, -13.661], [5.697, 11.995, -13.686], [3.017, 4.01, -13.62], [1.632, 11.92, -13.681], [8.34, 7.988, -13.58], [4.37, 7.946, -13.572], [5.018, 2.433, -12.871], [7.713, 1.457, -12.838], [2.333, 9.483, -12.751], [5.029, 5.479, -12.667], [7.65, 10.479, -12.703], [2.346, 6.45, -12.676], [2.333, 1.954, -12.152], [3.663, 11.977, -11.993], [7.676, 5.957, -11.982], [5.054, 9.988, -11.951], [1.01, 3.892, -11.804], [6.354, 8.005, -11.631], [6.242, 0.349, -11.104], [6.369, 3.594, -11.137], [3.705, 7.424, -11.057], [1.045, 8.423, -11.038], [3.582, 4.456, -10.996], [1.157, 11.583, -11.016], [4.522, 2.097, -10.456], [8.042, 1.913, -10.373], [3.032, 9.855, -10.369], [1.596, 6.004, -10.279], [5.684, 5.901, -10.239], [7.177, 10.055, -10.249], [4.002, 11.911, -9.619], [2.257, 2.097, -9.599], [6.015, 8.094, -8.883], [1.919, 8.072, -8.649], [6.294, -0.198, -8.607], [6.056, 3.934, -8.649], [2.026, 4.242, -8.526], [1.828, 11.968, -8.479], [7.929, 7.981, -7.198], [4.017, 8.036, -7.288], [8.017, 4.097, -7.139], [4.082, 4.057, -7.148], [4.054, 11.995, -7.089], [-0.01, 12.018, -6.922], [4.012, 2.02, -5.714], [4.035, 6.064, -5.721], [4.013, 9.986, -5.706], [0.004, 2.085, -5.673], [-0.009, 6.044, -5.669], [-0.013, 9.943, -5.662], [6.02, 10.033, -4.257], [6.02, 2.007, -4.257], [6.02, 6.02, -4.257], [2.007, 10.033, -4.257], [2.007, 2.007, -4.257], [2.007, 6.02, -4.257], [6.02, 12.04, -2.838], [6.02, 4.013, -2.838], [6.02, 8.027, -2.838], [2.007, 12.04, -2.838], [2.007, 4.013, -2.838], [2.007, 8.027, -2.838], [0.0, 8.027, -1.419], [0.0, 0.0, -1.419], [0.0, 4.013, -1.419], [4.013, 8.027, -1.419], [4.013, 0.0, -1.419], [4.013, 4.013, -1.419], [0.0, 10.033, 0.0], [0.0, 2.007, 0.0], [0.0, 6.02, 0.0], [4.013, 10.033, 0.0], [4.013, 2.007, 0.0], [4.013, 6.02, 0.0], [2.007, 6.02, 1.419], [2.007, 10.033, 1.419], [2.007, 2.007, 1.419], [6.02, 6.02, 1.419], [6.02, 10.033, 1.419], [6.02, 2.007, 1.419], [2.007, 8.027, 2.838], [2.007, 12.04, 2.838], [2.007, 4.013, 2.838], [6.02, 8.027, 2.838], [6.02, 12.04, 2.838], [6.02, 4.013, 2.838], [4.013, 4.013, 4.257], [4.013, 8.027, 4.257], [4.013, 0.0, 4.257], [8.027, 4.013, 4.257], [8.027, 8.027, 4.257], [8.027, 0.0, 4.257], [4.05, 6.037, 5.695], [4.201, 10.059, 5.707], [4.1, 1.949, 5.676], [7.837, 6.044, 5.739], [7.921, 10.03, 5.695], [8.032, 1.995, 5.687], [2.052, 9.565, 6.752], [6.034, 1.228, 7.016], [2.05, 13.811, 7.054], [1.953, 6.183, 6.93], [1.746, 3.96, 8.03], [5.9, 6.448, 7.407], [6.095, 10.693, 7.343], [5.139, 3.996, 8.59], [2.035, 10.69, 8.848], [2.367, 7.889, 8.645], [7.452, 2.804, 8.723], [1.531, 13.348, 9.537], [5.484, 13.248, 9.551], [0.067, 9.158, 9.595], [7.035, 5.284, 9.666], [4.242, 9.345, 9.596], [2.82, 5.537, 9.77], [3.538, 2.918, 10.252], [3.577, 11.817, 10.38], [6.097, 7.625, 10.074], [6.225, 10.791, 10.133], [0.899, 3.799, 10.389], [0.771, 6.877, 10.512], [6.182, 3.268, 11.039], [0.789, 11.251, 11.083], [7.536, 13.34, 11.094], [2.173, 9.292, 11.22], [4.889, 5.314, 11.244], [3.57, 7.416, 11.245], [2.182, 1.767, 11.957], [4.915, 12.872, 12.015], [7.516, 8.809, 12.013], [-0.538, 5.78, 12.102], [4.886, 9.788, 11.994], [2.225, 4.865, 12.128], [2.849, 11.328, 12.863], [4.195, 3.284, 12.869], [0.176, 3.279, 12.881], [6.868, 11.334, 12.824], [5.551, 7.322, 12.893], [1.515, 7.32, 12.97], [0.852, 12.822, 13.685], [3.506, 8.856, 13.756], [6.197, 4.792, 13.738], [0.834, 9.81, 13.74], [3.539, 5.803, 13.754], [6.206, 1.78, 13.699], [6.202, 9.331, 14.547], [0.832, 5.289, 14.576], [3.525, 13.325, 14.522], [-0.489, 7.304, 14.616], [2.183, 3.28, 14.574], [4.85, 11.32, 14.557], [-0.487, 11.804, 15.388], [2.191, 7.794, 15.473], [4.855, 3.784, 15.432], [2.178, 10.83, 15.42], [4.867, 6.838, 15.419], [-0.504, 2.808, 15.445], [0.168, 9.309, 16.28], [2.863, 5.308, 16.285], [5.519, 13.327, 16.242], [4.192, 9.315, 16.285], [6.865, 5.299, 16.298], [1.52, 13.326, 16.243], [6.19, 10.831, 17.077], [0.837, 6.825, 17.126], [3.527, 2.817, 17.099], [6.201, 7.797, 17.136], [0.858, 3.782, 17.092], [3.516, 11.8, 17.09], [3.53, 7.307, 17.991], [6.19, 3.304, 17.962], [0.836, 11.306, 17.919], [4.864, 5.317, 18.002], [-0.487, 13.328, 17.952], [2.168, 9.287, 17.984], [4.882, 9.779, 18.823], [-0.489, 5.795, 18.854], [2.185, 1.781, 18.804], [-0.495, 8.813, 18.859], [2.184, 4.834, 18.838], [4.821, 12.848, 18.759]]}}], "notes_on_the_results": {"notes": ["at hole barriers under 0.02 eV the Fermi level is inside r²SCAN's own valence band, whose holes may hold the barrier up", "the search could add or remove atoms at the chemical potentials given, as if from a reservoir, and the interface energy includes what that gained; had the two crystals been their only source, with pure elements left over, the same cells would give 0.70 J/m², or less if those elements reacted in turn"]}, "run_times": ["structure search with the learned potential PET-MAD, 2 runs (179 to 181 atoms): 890 to 1,322 s each on 16 vCPUs (AMD EPYC).", "r²SCAN relaxation in our DFT code (181 atoms): 212 s on 16 vCPUs (AMD EPYC).", "r²SCAN single point in our DFT code (181 atoms): 570 s on 60 vCPUs (Intel Xeon)."]}